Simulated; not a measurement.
{"formula": "K3USn2Se6", "space_group": "C2/m", "property": "magnetic ground state among collinear orders", "method": {"name": "r²SCAN+rVV10", "program": "dft", "known_error": "On compounds of Ce, Yb and the actinides in our tests, it told rightly whether a magnet has a net moment or is an antiferromagnet in 29 of 41, and gave moments to 30 of 43 that have no magnetic order. Its competing phases and elements may have used any of our builds. Put on one zero, their energies agreed within 0.13 meV per atom in nine of ten, but about one magnetic run in fifty ended in another state."}, "notes": ["The moments are spins alone, and a site's is that within a sphere whose radius is about 0.4 of its atom's shortest bond.", "A label such as Se1 counts that element's sites, in the structure's order.", "The values with spin–orbit coupling rest on a further run, with no atom moved and the spins started along c. All the others leave it out. A small change in an actinide's spin doesn't show that the coupling matters little.", "A partly filled 5f shell has several states in r²SCAN, and a calculation can end in one that is up to 0.1 eV per atom above the lowest, with another gap and another ranking of the magnetic orders.", "The moments on uranium are the spins alone, without the orbital moment, which opposes the spin and is usually as large or larger. The real moments on uranium, and their order, may be quite different, or they may vanish.", "r²SCAN puts the filled 5f levels of uranium too high and the empty ones too low, so the real gap may be much wider than r²SCAN's."], "caution": "Some of these results are doubtful; see the notes after them.", "structure": {"cell": {"a": 7.474, "b": 12.929, "c": 7.775, "beta": 108.63}, "sites": [["K", "2a", 0, 0, 0], ["K", "4g", 0, 0.3249, 0], ["U", "2d", 0, 0.5, 0.5], ["Sn", "4h", 0, 0.1651, 0.5], ["Se", "4i", 0.2592, 0, 0.7085], ["Se", "8j", 0.2242, 0.3442, 0.7062]], "relaxed_in": "r²SCAN+rVV10", "starting_structure": "a calculated one from the Alexandria database"}, "values": {"magnetic_order": "antiferromagnetic", "kind_of_order_is_decided_in_this_method": true, "net_moment_μB_per_formula_unit": 0.0, "site_moments_μB": {"U": [1.41, -1.41], "Se1": [0.06, -0.06], "Se2": [0.06, -0.06]}, "with_spin_orbit": {"sizes_of_spin_moments_μB": {"U": 1.26}}, "without_it_on_the_same_k_points": {"sizes_of_spin_moments_μB": {"U": 1.42}}, "list_of_orders": [{"order": "the ground state's order (spins opposed in 2/3 of the U–U pairs at 7.47 Å and none at 7.78 Å)", "energy_meV_per_magnetic_atom": -4.8}, {"order": "spins opposed in 2/3 of the U–U pairs at 7.47 Å and all at 7.78 Å", "energy_meV_per_magnetic_atom": -4.8}, {"order": "spins opposed in none of the U–U pairs at 7.47 Å and all at 7.78 Å", "energy_meV_per_magnetic_atom": -0.3}, {"order": "parallel spins", "energy_meV_per_magnetic_atom": 0}]}, "ground_state": {"method": "r²SCAN+rVV10", "program": "dft", "energy_above_hull_meV_per_atom": 0}, "notes_on_the_results": {"notes": ["By their coarse meshes of k-points, the list's energies can be several meV off.", "Spins are opposed in 2/3 of the U–U pairs at 7.47 Å and in none at 7.78 Å. The spins form alternating (110) layers, 6.2 Å apart. With its spins parallel, the net moment is 1.00 μB per formula unit, which counts the spin outside the spheres too.", "This is the lowest state found from seven collinear starts. The list's distances and energies, per U, are from rougher runs with fewer k-points, on the structure relaxed from parallel spins. With the full k-points, and relaxed only where that promised a gain, this state lies 4.7 meV per U below parallel spins. Relaxing this order promised next to no gain, so its structure is the one to which the parallel start relaxed. The list leaves out the state without moments, which lies at +694."]}}